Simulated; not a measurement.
{"film": "amorphous In–Si–Zn oxide (In:Si:Zn = 3:1:2)", "atoms_in_a_cell": {"In": 30, "Si": 10, "Zn": 20, "O": 85}, "method": "Plane-wave PAW calculations in our DFT code, on periodic amorphous cells of 52 to 72 metal atoms, which a learned potential quenched and r²SCAN relaxed. The other methods are single points there, and the nuclei are at rest. DD-PBE0 has 1/ε∞ of exact exchange, and HISS is a double range-separated hybrid. DD-RSH-CAM has Thomas and Fermi's range here, counting any filled outer d shells, which isn't fitted to ε(q) as the published method's is. In the gaps that share is 0.282 and that range 1.27 Å⁻¹, while for ε∞ DD-PBE0's share is 1.11 over r²SCAN's ε∞ of the cell. The structures are from the one k-point (¼, ¼, ¼), and the levels and masses from a 2×2×2 mesh that includes Γ. Permittivities are by perturbation theory, with the field on a shifted 2×2×2 mesh in r²SCAN, and at that one k-point in DD-PBE0, which lowered a hybrid's ε∞ by 1% in a cell of InGaZnO₄. The middle of the smooth cutoff is at 540 eV, or 510 in the hybrids and 570 in TASK, and the ageing's trials were at 330.", "film's_making": "The film is modelled by 6 cubic and periodic cells of 145 atoms, with no surface and no hydrogen of their own. They're fully oxidised (In at +3, Si at +4, Zn at +2), so no cation dopes them, and they have no carriers. A learned potential cooled each from a melt, at 30 K/ps from 1,900 to 700 K, at no pressure. Its cations began mixed at random, and cells so small can't show whether they would separate. r²SCAN relaxed the cells to zero pressure, though a cube keeps a shear stress, mostly of 1 to 2 GPa, and aged them: it put a vacancy (neutral, and +2) or a proton at each O, or a hydride beside each metal atom, relaxed, undid that and relaxed again, and kept forms that were over 0.04 eV lower with no O–O or metal–metal bond. A wider search can still find lower ones. A sputtered or ALD film isn't made so, and its structure may differ.", "definitions": "The gap is from the highest filled level to the lowest empty one. The former is a localised tail state, so it isn't a Tauc gap. An edge's zero is the electrostatic potential within 0.5 Å of the O nuclei, less the free atom's, as a mean. It depends on the PAW datasets, so only changes between films in one method mean anything. Those aren't band offsets, since the zero moves with O's neighbours, as a core level does. The mass is the mean of three at the conduction band's minimum, with no carriers. The ions' part is harmonic and at fixed strain, and one soft mode can raise it greatly, so a film's is its cells' median. A metal atom is bonded to each O within 2.65 Å for In, 2.15 Å for Si and 2.5 Å for Zn. The number of atoms that a state is spread over is the inverse of the sum of their shares' squares. Bragg strength is the mean of the three largest |⟨exp(ik·r)⟩|², and crystal-like atoms are counted by Steinhardt's q₆, each for the more ordered of the cations and the anions. A cell that passed 0.35 or 25% was dropped.", "known_errors": "The following tests are of the same methods in amorphous In–Ga–Zn oxides, and not in this film. In one cell of InGaZnO₄, Γ alone gave gaps within 0.05 eV (1.1%) of this mesh's in r²SCAN, TASK, HSE06, PBE0, DD-RSH-CAM and G₀W₀, and finer meshes raised r²SCAN's ε∞ by 0.4%. G₀W₀'s gap there, at Γ, was 21% wider from HSE06 than from r²SCAN. Before any ageing, eight cells of InGaZnO₄ that were three times as large had mean gaps at Γ 11 ± 4% narrower in r²SCAN and 7 ± 2% in HSE06 than eight of 168 atoms (with standard errors). So the gap isn't converged in size, probably since a larger cell holds a deeper tail state. In r²SCAN those cells were 1.3 ± 0.8% denser, and their mean bonds 0.1 to 0.2% longer. For ten cells drawn at random across the films, r²SCAN in VASP (at 600 eV, with its own PAW datasets) gave gaps at Γ 1.2 to 2.7% narrower than our DFT code's, and pressures of 0.8 to 1.1 GPa, which our DFT code's stiffnesses turn into 0.8 to 1.2% more volume. With harder datasets, at 750 eV and Γ alone, one of them had −0.6 GPa.", "lab_check": "Measured amorphous oxides with Sn, Si or Mg were compared with the nearest of our films, or with a mean of two. Films with W, Al, Hf or any other added cation weren't checked, nor were any masses, edges or permittivities. Four densities, of In–Si and In–Sn oxides, were 7.2% off in r²SCAN (root mean square), and their changes by 60% of the measured ones, which misses our bars of 5 and 50%. In–Si's three were 5 to 9% too high and In–Sn's 4% too low, but they were measured in different ways. With no bar set, ours were 16 and 21% denser than an ALD Sn–Zn oxide and SnO₂ from solution. The peaks of nine In–O, Sn–O and Zn–O bond lengths were 0.8% off (root mean square), within our bar of 2%. Against six measured gaps of oxides with Sn or Mg, HSE06's were 17 to 45% too narrow (31% on average), which misses our bar of 15%, r²SCAN's 63% and TASK's 36%, while DD-RSH-CAM's were on average 18% too wide. HISS's and DD-PBE0's were 12 and 15% off, either way (root mean squares). No method gave the changes from film to film better than guessing none, though the papers' ways of reading a gap differ by about as much as their films do. A measured gap is an extrapolated onset, which leaves out the tail states that set these.", "cell": 2, "structure_in_r²SCAN": {"cube's_side_Å": 12.3342, "positions_Å": ["In 7.078 4.111 0.618", "In 8.299 9.431 3.699", "In 3.370 12.020 4.902", "In 2.721 2.100 11.770", "In 6.065 11.106 6.420", "In 11.220 2.305 1.243", "In 6.141 2.385 9.727", "In 7.076 5.710 8.413", "In 0.291 1.346 7.898", "In 8.225 9.042 7.534", "In 3.884 11.743 1.373", "In 4.606 5.258 10.837", "In 10.948 8.087 5.584", "In 4.470 9.049 8.814", "In 10.832 10.681 8.739", "In 6.597 0.517 12.232", "In 12.264 4.903 3.156", "In 1.356 5.577 10.353", "In 6.548 12.023 3.100", "In 4.954 8.817 4.204", "In 1.868 2.982 5.682", "In 2.048 9.472 2.777", "In 5.415 4.708 5.329", "In 10.533 5.925 12.254", "In 3.549 4.505 1.756", "In 11.825 8.716 11.431", "In 10.375 6.283 8.885", "In 9.479 4.725 6.042", "In 10.850 2.215 4.548", "In 2.270 9.068 5.952", "Si 2.324 11.349 8.203", "Si 7.968 2.132 2.832", "Si 6.012 8.248 11.083", "Si 3.303 8.935 11.860", "Si 0.566 11.951 10.821", "Si 3.676 6.132 7.591", "Si 11.590 3.305 10.439", "Si 7.510 6.801 4.776", "Si 5.031 2.104 6.601", "Si 11.216 8.196 2.620", "Zn 0.304 11.172 1.152", "Zn 1.751 1.445 2.596", "Zn 8.914 8.903 10.822", "Zn 1.713 6.688 0.798", "Zn 10.146 11.634 12.013", "Zn 8.982 1.885 10.923", "Zn 0.495 12.292 5.139", "Zn 5.758 9.372 1.308", "Zn 9.483 2.737 8.211", "Zn 9.269 4.957 2.646", "Zn 7.881 11.972 9.530", "Zn 0.639 5.897 6.615", "Zn 10.112 12.091 2.793", "Zn 0.823 8.213 8.373", "Zn 4.545 11.562 10.591", "Zn 7.847 1.532 6.093", "Zn 3.179 3.241 8.794", "Zn 2.602 6.001 4.328", "Zn 9.890 11.659 6.099", "Zn 8.162 7.376 1.324", "O 0.047 2.536 2.922", "O 0.834 3.519 10.777", "O 1.405 12.079 9.385", "O 7.522 5.470 5.763", "O 2.050 1.209 4.460", "O 8.544 5.553 0.697", "O 7.060 1.383 1.739", "O 11.343 12.063 10.355", "O 4.140 9.746 2.509", "O 2.873 7.975 4.218", "O 4.162 4.916 3.715", "O 3.243 5.418 9.023", "O 2.634 2.685 1.404", "O 3.494 7.755 7.553", "O 11.161 0.106 1.209", "O 8.525 0.069 11.459", "O 9.594 1.898 2.648", "O 0.363 6.283 8.665", "O 3.835 11.124 8.770", "O 4.823 8.230 12.270", "O 8.248 8.109 5.469", "O 4.727 2.146 8.183", "O 3.986 3.144 10.538", "O 10.097 9.695 6.744", "O 5.635 7.056 10.030", "O 6.314 4.457 9.822", "O 11.286 2.564 9.022", "O 7.421 8.166 11.850", "O 0.946 4.743 4.972", "O 8.484 11.230 2.778", "O 8.011 11.995 6.677", "O 2.727 5.619 6.404", "O 11.016 4.517 1.452", "O 4.332 0.741 12.115", "O 3.558 10.528 11.936", "O 8.799 10.268 9.262", "O 1.820 5.608 2.374", "O 2.783 5.533 11.893", "O 0.697 10.545 11.645", "O 10.390 4.302 4.196", "O 6.202 9.418 7.545", "O 6.427 2.902 6.308", "O 6.117 0.264 10.115", "O 0.031 9.233 2.033", "O 7.242 2.558 11.637", "O 1.081 0.835 11.739", "O 2.955 8.439 10.368", "O 0.231 6.781 11.859", "O 9.500 2.584 6.224", "O 6.016 11.252 1.110", "O 10.177 9.771 12.015", "O 10.890 4.773 10.430", "O 7.537 1.371 4.184", "O 10.894 0.018 4.546", "O 1.667 2.908 7.799", "O 5.208 4.852 0.541", "O 7.011 8.474 2.387", "O 10.104 7.307 10.725", "O 3.973 3.038 5.799", "O 5.901 7.027 4.662", "O 1.885 11.741 2.062", "O 4.123 10.176 5.722", "O 11.842 7.031 3.584", "O 2.112 0.001 6.941", "O 10.775 6.271 6.662", "O 1.757 9.877 7.853", "O 5.221 5.658 7.260", "O 10.274 7.569 1.455", "O 10.371 9.066 3.763", "O 1.568 10.619 4.626", "O 10.721 2.463 11.577", "O 2.321 8.503 0.748", "O 9.015 4.659 8.150", "O 6.509 10.335 4.493", "O 7.669 3.719 2.650", "O 11.322 12.133 7.400", "O 0.027 1.927 5.907", "O 0.568 7.913 6.348", "O 11.757 8.996 9.362", "O 8.421 7.261 8.508", "O 8.187 1.679 9.111", "O 8.414 6.487 3.488", "O 5.045 0.556 6.079", "O 4.536 0.177 3.239", "O 5.808 9.665 10.326"], "greatest_shear_stress_from_being_held_cubic_GPa": 1.1}, "network_in_r²SCAN": {"percent_of_atoms_by_their_number_of_bonds": {"In": {"4": 3, "5": 47, "6": 50}, "Si": {"4": 100}, "Zn": {"4": 70, "5": 30}, "O": {"2": 2, "3": 54, "4": 44}}, "bonds'_quartiles_Å": {"In–O": [2.101, 2.158, 2.23], "Si–O": [1.616, 1.629, 1.653], "Zn–O": [1.946, 1.994, 2.086]}, "percent_of_linked_polyhedra_that_share": {"a corner": 77, "an edge": 22, "a face": 0}, "radius_of_a_cell's_widest_void_to_the_nuclei_Å": 2.6, "Bragg_strength": 0.19, "percent_of_crystal-like_atoms": 0, "mean_Bader_charges_e": {"In": 1.96, "Si": 3.31, "Zn": 1.32, "O": -1.39}}, "edge_states_in_HSE06": {"highest_filled": {"atoms_that_it_is_spread_over": 3, "percent_on": {"In": 2, "Si": 0, "Zn": 10, "O": 88}}, "lowest_empty": {"atoms_that_it_is_spread_over": 117, "percent_on": {"In": 33, "Si": 3, "Zn": 14, "O": 51}}}, "warnings_on_these_values": ["permittivities: soft_polar_mode", "DD-PBE0's ε∞: coarse_field_mesh"], "values": {"gap, in eV": {"r²SCAN": 1.46, "TASK": 2.45, "HSE06": 2.58, "HISS": 3.54, "DD-PBE0": 3.61, "DD-RSH-CAM": 4.4}, "valence edge against a reference at the O atoms, in eV": {"r²SCAN": -10.15, "TASK": -10.65, "HSE06": -10.98, "HISS": -12.02, "DD-PBE0": -11.63, "DD-RSH-CAM": -12.44}, "conduction edge against a reference at the O atoms, in eV": {"r²SCAN": -8.69, "TASK": -8.2, "HSE06": -8.39, "HISS": -8.49, "DD-PBE0": -8.02, "DD-RSH-CAM": -8.04}, "electron's effective mass, in m₀": {"r²SCAN": 0.268, "TASK": 0.323, "HSE06": 0.288}, "optical permittivity ε∞": {"r²SCAN": 3.85, "DD-PBE0": 3.44}, "ions' part of the static permittivity": {"r²SCAN": 8.8}, "density, in g/cm³": {"r²SCAN": 5.66}, "mean In–O bond, in Å": {"r²SCAN": 2.18}, "mean Si–O bond, in Å": {"r²SCAN": 1.635}, "mean Zn–O bond, in Å": {"r²SCAN": 2.021}, "mean number of bonds of In": {"r²SCAN": 5.47}, "mean number of bonds of Si": {"r²SCAN": 4.0}, "mean number of bonds of Zn": {"r²SCAN": 4.3}, "mean number of bonds of O": {"r²SCAN": 3.41}}, "ageing_in_r²SCAN": {"trials": 825, "distinct_lower_forms_found,_summed_over_their_rounds": 9, "lower_forms_taken": 2, "each_cell's_fall_in_energy_eV": [0.67], "like_trials_afterwards_at_random_sites": 24, "falls_of_over_0.04_eV_in_those": []}, "note_on_the_runs": "A run of the ageing, or of its test, holds up to about 50 relaxations, of which only the longest gives the steps and atoms below. A figure in a warning there is one run's.", "run_times": ["anneals by molecular dynamics, and relaxations with a learned potential, and not DFT, 3 runs (145 atoms): 80 to 894 s each on one shared H100.", "r²SCAN relaxation of the atoms and the volume, in our DFT code, 3 runs (145 atoms): 36 to 58 s each on 16 vCPUs (AMD EPYC, Intel Xeon).", "rough r²SCAN relaxations that age the cell, in our DFT code, 276 runs (144 to 146 atoms): 83 to 1,080 s each on 8 vCPUs (AMD EPYC, Intel Xeon).", "r²SCAN relaxations of the ageing's lower forms, in our DFT code, 2 runs (145 atoms): 61 to 129 s each on 16 vCPUs (AMD EPYC, Intel Xeon).", "permittivities by perturbation theory, in r²SCAN and then DD-PBE0, in our DFT code (145 atoms): 76 s on one H100.", "single points in r²SCAN, TASK, HSE06, HISS, DD-PBE0, DD-RSH-CAM, with the search for lower states, in our DFT code (145 atoms): 134 s on one H100.", "effective masses by perturbation theory, in r²SCAN, TASK and HSE06, in our DFT code (145 atoms): 21 s on one H100.", "r²SCAN relaxations that test the cell's ageing, in our DFT code (144 atoms): 1,917 s on 16 vCPUs (Intel Xeon)."]}